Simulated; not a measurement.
{"formula": "SrTbCuTe3", "space_group": "Cmcm", "property": "effective masses", "method": {"name": "r²SCAN+rVV10 without spin–orbit coupling or phonons, as the bare bands' conductivity masses, averaged over each edge's carriers at 300 K", "program": "Our DFT code and BoltzTraP2 26.3.1", "known_error": "We have no test with 4f electrons in the core, and in our tests against HSE06 with spin–orbit coupling, r²SCAN's mean masses were 8% off for the electrons of 12 semiconductors and 13% off for the holes of nine, which were mostly too light."}, "notes": ["A carrier's mass is the harmonic mean over directions.", "The distance to the next band is the least at one k-point, among the states within 0.1 eV of the edge.", "Spin–orbit coupling on its heavy atoms can change the masses markedly.", "Real 4f levels, which are left out, can lie within the gap, and then take the place of a band edge.", "Coordinates of k are in the reciprocal axes of the conventional cell.", "The remaining notes are on the crystal's structure and ground state.", "Tb is calculated as trivalent, with its 4f electrons held in the core, so their moment and levels are left out. Its PAW file is pslibrary's, regenerated with an added f projector that was set by agreement with VASP.", "r²SCAN+rVV10 puts Cu's and Ag's filled d levels too high, so such a compound's gap is typically 0.6 to 1.1 eV too narrow, and can close.", "With spin–orbit coupling a gap in r²SCAN+rVV10 is usually too narrow, so it needn't be nearer the real one than the gap without.", "The ground state's values with spin–orbit coupling are our DFT code's without it, plus the changes that VASP finds in r²SCAN, since our DFT code can't add it with our PAW files that hold 4f electrons in the core."], "caution": "The crystal's structure or ground state is in some doubt; see the notes after the results.", "values": {"electron_mass_mₑ": 0.53, "electron_masses_by_direction_mₑ": {"along a": 0.28, "along c": 0.93, "along b": 0.94}, "electron_density_of_states_mass_mₑ": 0.64, "effective_density_of_conduction_states_at_300_K_per_cm3": 1.3e+19, "conduction_bottom_at": "zone-boundary point k = (0, 1, 0)", "distance_to_the_next_conduction_band_eV": 0.29, "hole_mass_mₑ": 0.56, "hole_masses_by_direction_mₑ": {"along c": 0.44, "along a": 0.46, "along b": 1.1}, "hole_density_of_states_mass_mₑ": 0.93, "effective_density_of_valence_states_at_300_K_per_cm3": 2.3e+19, "valence_top_at": "Γ", "distance_to_the_next_valence_band_eV": 0.0}, "structure": {"cell": {"a": 4.325, "b": 14.43, "c": 11.316}, "sites": [["Sr", "4c", 0, 0.2461, 0.25], ["Tb", "4a", 0, 0, 0], ["Cu", "4c", 0, 0.5295, 0.25], ["Te", "4c", 0, 0.9213, 0.25], ["Te", "8f", 0, 0.3586, 0.5665]], "relaxed_in": "r²SCAN+rVV10", "starting_structure": "a calculated one from the Open Quantum Materials Database"}, "ground_state": {"method": "r²SCAN+rVV10", "program": "our DFT code", "energy_above_hull_meV_per_atom": 0, "magnetic_order_without_4f_moments": "none"}, "notes_on_the_results": {"notes": ["Two bands meet at the valence top, to within 5 meV.", "The remaining notes are on the crystal's structure and ground state.", "The ground state's band edges weren't searched for again with spin–orbit coupling, so its gap with that may be too wide."]}, "run_times": {"this_property": ["Our DFT code, r²SCAN+rVV10 single point with band energies, 6 runs (12 atoms, 80 k-points): from 11 s (bands at 40 k-points) to 54 s (bands at 320 k-points) on 16 vCPUs (Intel Xeon), summing to 2.7 min.", "BoltzTraP2, band interpolation and Boltzmann transport (12 atoms, 6 bands, 407 irreducible k-points): 19 s on 4 vCPUs (AMD EPYC).", "Together these used 44 vCPU-minutes."]}}